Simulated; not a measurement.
{"property": "adsorption energy", "adsorbate": "Ta(NMe2)5", "adsorbate_name": "pentakis(dimethylamido)tantalum", "adsorbate_formula": "C10H30N5Ta", "surface": "α-cristobalite SiO₂(101) with 4.9 single silanols per nm²", "series": ["Adsorption of compounds of Ta on α-cristobalite SiO₂(101) with 4.9 single silanols per nm², changing the ligands", "Adsorption of Ta(NMe2)5 on hydroxylated crystalline oxides, changing the oxide", "Adsorption of Ta(NMe2)5 on hydroxylated SiO₂, changing its form and face", "Adsorption of Ta(NMe2)5 on the metals, nitrides and oxides that meet in selective deposition, changing the surface", "Adsorption of Ta(NMe2)5 on α-cristobalite SiO₂(101), changing how the surface is ended"], "definition": "The energy of the slab with one adsorbate, less those of the relaxed clean slab and the free adsorbate, so that a negative one means binding. It has no zero-point, thermal or spin–orbit term.", "method": "Plane-wave PAW DFT, with a dipole correction and Gaussian smearing of 0.01 eV, extrapolated to none. r²SCAN+rVV10 relaxed the slabs at a cutoff of 570 eV with the Γ point. rev-vdW-DF2, RPBE-D3, HSE06-D3 and ωB97M-V are self-consistent single points on those structures, at 510 eV (570 for ωB97M-V). D3 is the dftd3 library's, with zero damping for RPBE and Becke–Johnson damping for HSE06. The free adsorbate is in a box, at Γ, relaxed from a conformer that the learned potential OrbMol chose. The DFT code's cutoffs are the middle of a smooth edge, and its single points have its search for lower electronic states. The slab's runs have no spin, and that with the adsorbate was tested for a magnetic state.", "slab": "The slab was cut from the bulk crystal, with two sheets of tetrahedra. Its lowest layers are held at the bulk's places, and their cut bonds are capped with H. Its top was annealed with the learned potential PET-MAD-S 1.6, and r²SCAN+rVV10 then chose among several forms. Its cell has 64 O, 32 Si and 16 H, and one adsorbate on one side, which is 0.61 per nm².", "search": "The learned potential PET-MAD with D3 and another learned potential proposed poses from 240 starts and 48 further moves. DFT took a few steps in 13 trials, and went on to relax 8. The search was for the whole molecule, and didn't look for its reactions, whose products may lie much lower. Starts were put in contact, so a barrier may lie between the gas and a structure here.", "known_errors": "Against 14 measured energies of small molecules on hydroxylated silica, r²SCAN+rVV10 failed our check. It missed them by 0.51 eV on average (95% of their mean), mostly binding too strongly, and changes between like cases by 0.30 eV (326%). The other methods' errors in the energies were 83% in rev-vdW-DF2, 78% in RPBE-D3, 101% in HSE06-D3 and 93% in ωB97M-V. All but one of those cases set a powder against the best site of a small patch of glass, which has deep hollows and strained Si. They leave out additions across a Si–O bond, by a rule made after the first results. On quartz, the one crystal, r²SCAN+rVV10's error was 5%. None of those adsorbates had Ta. In 76 adsorptions of molecules on silicon and, less often, its oxide and nitride, mostly weak ones, the mean differences from our values corrected to CCSD(T) were 8% (0.05 eV) for r²SCAN+rVV10, 10% for rev-vdW-DF2, 12% for ωB97M-V, 15% for RPBE-D3 and 17% for HSE06-D3. In 70 random cases, two searches that were at least as thorough as this one differed by over 0.05 eV in five (by up to 1.2 eV, or about 50%), and in a sixth only one of them found a minimum with the molecule whole. So a lower structure is missed in a few per cent or more. In 25 cases, 1.3 to 2 times the area moved the energy by 0.02 eV on average (1%), and 0.19 at most. In 27 cases on nine crystalline faces, a slab half as thick again moved it by 0.01 eV on average (1%) and 0.08 at most, but on rutile TiO₂(110) the thickness moved it by up to 0.3 eV (12%).", "adsorption_energy_eV": {"r²SCAN+rVV10": -0.93, "rev-vdW-DF2": -0.79, "RPBE-D3": -0.86, "HSE06-D3": -0.96, "ωB97M-V": -0.95}, "agreement": "The 5 functionals agree on the sign. They span 0.17 eV, or 18% of r²SCAN+rVV10's value.", "lower_product_from_another_start": {"about": "So in r²SCAN+rVV10 the whole adsorbate is at best metastable. The barrier to this wasn't calculated and may be high, and other products may lie lower.", "binding": "It has become C10H31N5Ta (with H from the slab, bonded to the surface's O). Within the slab 1 O–H bond opened.", "energy_from_the_same_zero_eV": {"r²SCAN+rVV10": -1.98, "rev-vdW-DF2": -1.62, "RPBE-D3": -1.64, "HSE06-D3": -1.88, "ωB97M-V": -2.08}}, "log10_of_the_desorption_rate_per_s": {"about": "Only an estimate, which takes the binding energy for the barrier. Its prefactor of 1e16 per second is assumed, and could be off by two or three powers of ten. Each 0.1 eV of error in the energy is about another, and r²SCAN+rVV10 mostly binds too strongly, so the true rate is probably higher, and may lie outside the range. A reaction may come first.", "150 °C": {"r²SCAN+rVV10": 5, "range_over_the_functionals": [5, 7]}, "300 °C": {"r²SCAN+rVV10": 8, "range_over_the_functionals": [8, 9]}}, "in_r²SCAN+rVV10": {"geometry": {"about": "A bond here is a distance within 0.4 Å of the sum of two covalent radii, or 0.3 Å with H.", "binding": "No atom of it is within bonding distance of the surface. It accepts 1 hydrogen bond.", "hydrogen_bonds_ang": [{"surface O–H···N": 1.84}], "height_of_its_lowest_C_over_the_outermost_O_ang": 1.3, "its_most_changed_bonds_free_and_adsorbed_ang": {"Ta–N": [[2.027, 2.098], [1.985, 1.965], [2.042, 2.026], [2.026, 2.032]], "C–N": [[1.444, 1.465], [1.448, 1.465], [1.448, 1.455], [1.444, 1.451]]}, "largest_move_in_the_slab_but_for_H_ang": {"O": 0.31}, "shortest_distance_to_its_periodic_images_ang": 5.94}, "parts_of_the_energy_eV": {"straining_the_slab": 0.13, "straining_the_adsorbate": 0.16, "between_its_periodic_images_without_the_slab": -0.01, "joining_the_two_in_those_shapes": -1.21}, "rVV10's_term_within_the_whole_eV": -0.54, "bader_charges_e": {"net_on_the_adsorbate's_atoms": 0.08, "at_its_closest_bonds_before_and_after": {"surface H (which had bonds to 1 O)": [0.62, 0.62], "adsorbate N (which had bonds to 2 C and 1 Ta)": [-1.22, -1.23]}}, "dipole_of_the_free_adsorbate_debye": 0.68, "shift_of_the_vacuum_level_on_adsorption_eV": -0.38, "structure": {"about": "In Å, from the slab's nearest atom, with z along the outward normal.", "cell_ang": [[12.857, 0.0, 0.0], [-2.052, 12.692, 0.0], [0.0, 0.0, 32.0]], "adsorbate": ["Ta 0.22 -0.47 2.99", "C 1.68 -2.08 5.18", "N 0.51 -1.28 4.83", "C -0.37 -1.23 5.98", "H 1.39 -3.07 5.55", "H 2.34 -2.21 4.33", "H 2.24 -1.59 5.99", "H -1.26 -0.65 5.77", "H 0.14 -0.80 6.85", "H -0.69 -2.25 6.27", "C 1.67 -2.28 1.03", "N 0.93 -2.24 2.28", "C 0.61 -3.58 2.71", "H 2.59 -2.87 1.15", "H 1.95 -1.28 0.71", "H 1.09 -2.75 0.23", "H 0.01 -3.56 3.62", "H 1.52 -4.16 2.91", "H 0.05 -4.13 1.94", "C -2.52 0.74 4.01", "N -1.09 0.82 3.86", "C -0.55 1.84 4.75", "H -2.92 -0.10 3.44", "H -3.02 1.66 3.66", "H -2.81 0.61 5.06", "H -0.98 2.83 4.51", "H 0.53 1.91 4.66", "H -0.79 1.63 5.81", "C 3.11 0.48 2.91", "N 1.72 0.71 2.55", "C 1.53 1.99 1.88", "H 3.23 -0.52 3.32", "H 3.44 1.21 3.66", "H 3.75 0.58 2.03", "H 2.08 2.01 0.93", "H 0.47 2.17 1.69", "H 1.90 2.82 2.50", "C -2.01 0.63 1.03", "N -1.12 -0.48 1.37", "C -1.69 -1.70 0.79", "H -1.69 1.55 1.51", "H -2.02 0.79 -0.06", "H -3.05 0.43 1.32", "H -2.69 -1.90 1.19", "H -1.80 -1.61 -0.30", "H -1.05 -2.56 1.00"], "nearest_atoms_of_the_slab": ["H 0.00 0.00 0.00", "H 0.43 2.86 -0.41", "H 3.83 -0.34 -0.46", "O 4.05 0.60 -0.46", "O 0.39 0.41 -0.82", "O -2.57 1.47 -2.46", "O -1.26 -0.75 -2.65", "O 4.26 -2.75 -0.86", "O -3.77 -0.85 -1.86", "O -0.03 -4.04 -1.85", "H -2.20 3.49 -0.54", "O 0.05 3.74 -0.53", "O 1.11 -1.68 -2.37", "Si -2.72 -0.10 -2.83", "O -3.12 3.51 -0.84", "Si 1.02 -3.23 -2.78", "H 5.18 -2.71 -0.54", "Si 0.26 -0.30 -2.27", "O -5.35 -2.60 -0.52", "O 2.81 2.16 -2.25", "H -5.05 -3.50 -0.42", "O 2.49 -3.84 -2.54", "Si -3.38 2.86 -2.31", "O -2.62 -4.18 -2.29", "O -1.64 -5.75 -0.51", "Si 4.16 1.32 -1.91", "H -1.26 -6.61 -0.34", "Si -5.03 -1.86 -1.94"]}}, "orbital_levels_from_the_vacuum_eV": {"about": "A thin slab's edges differ from a thick crystal's, and may be those of either face. An empty level within 1.2 eV of the vacuum is left out.", "r²SCAN+rVV10": {"clean_slab_over_the_whole_zone": {"highest_filled": -8.31, "lowest_empty": -1.59}, "free_adsorbate": {"highest_filled": -4.47}, "with_the_adsorbate_on_the_mesh": {"highest_filled": -4.72, "lowest_empty": -1.22, "shares_of_those_on_the_adsorbate": [1.0, 0.13]}}, "HSE06": {"clean_slab_over_the_whole_zone": {"highest_filled": -9.17, "lowest_empty": -1.4}, "free_adsorbate": {"highest_filled": -5.08}, "with_the_adsorbate_on_the_mesh": {"highest_filled": -5.32, "shares_of_those_on_the_adsorbate": [1.0]}}}, "runs_below": "They are those on the slab with its adsorbate, and any that ran out of memory. The references' had like inputs, and are left out with their warnings. The first steps were stopped after six on purpose, which the DFT code can call a failure.", "run_times": ["run in the DFT code that needed more memory, 4 runs: 96 to 255 s each on 8 vCPUs (AMD EPYC).", "relaxations with a learned potential, and not DFT (158 atoms): 61 s on one shared H100.", "search for poses with the learned potential PET-MAD-S 1.6.0 and D3 (158 atoms): 2,403 s on 16 vCPUs (AMD EPYC).", "r²SCAN+rVV10 first steps from several poses in the DFT code, 4 runs (158 atoms): 289 to 649 s each on 8 vCPUs (AMD EPYC).", "r²SCAN+rVV10 relaxation, 8 runs (158 atoms): 225 to 605 s each on 8 vCPUs (AMD EPYC).", "r²SCAN+rVV10 single point, 3 runs (158 atoms): 113 to 191 s each on 16 vCPUs (AMD EPYC).", "rev-vdW-DF2 and RPBE single points, 2 runs (158 atoms): 70 to 75 s each on 8 vCPUs (AMD EPYC).", "HSE06 single point, 2 runs (158 atoms): 18 s each on one H200.", "ωB97M-V single point, 2 runs (158 atoms): 30 to 32 s each on one H200."]}